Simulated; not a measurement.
{"formula": "NaSi", "space_group": "C2/c", "property": "point defect", "of": {"defect": "Ga on Si's site", "site": ["Si", "8f", 0.0644, 0.1973, 0.6912]}, "method": {"name": "DD-RSH-CAM supercell at one k-point, with the atoms held where r²SCAN left them after a search in PBEsol, and corrected for its size", "program": "VASP 6.6.1, with our DFT code for the band gap and the permittivities, and pydefect 0.10.1 for the correction", "known_error": "Four deep acceptors' levels were 0.4 to 1.2 eV deeper than measured."}, "notes": ["VASP then ran DD-RSH-CAM on four of the defect's structures and on the perfect cell, with the atoms held. Those are the states that were stable in r²SCAN or might become so, and the hybrid hasn't tested any other charge. The valence-band top is the perfect cell's highest level, moved by r²SCAN's step from its k-point to the true top, and the gap of 1.8 eV is DD-RSH-CAM's by our DFT code. DD-RSH-CAM's share of exact exchange falls from 100% at short range to 13% at long range, which is the inverse of the crystal's electronic permittivity, and is half way between at 0.4 Å.", "Only the nearest neighbours are listed, so longer bonds may be left out.", "The remaining notes are on the crystal's structure and ground state.", "The gap in r²SCAN is typically 20 to 30% too narrow, by our tests."], "structure": {"cell": {"a": 12.096, "b": 6.43, "c": 11.062, "beta": 118.26}, "sites": [["Na", "8f", 0.1348, 0.0907, 0.4563], ["Na", "8f", 0.1455, 0.3358, 0.1439], ["Si", "8f", 0.0644, 0.1973, 0.6912], ["Si", "8f", 0.0951, 0.4557, 0.8583]], "relaxed_in": "r²SCAN", "starting_structure": "a measured one from the Crystallography Open Database"}, "values": {"host_band_gap_eV": 1.85, "stable_charges": [1, 0, -1], "transition_levels": [{"charges": "+1/0", "above_valence_band_eV": 0.44, "below_conduction_band_eV": 1.4}, {"charges": "0/-1", "above_valence_band_eV": 0.8, "below_conduction_band_eV": 1.04}]}, "ground_state": {"method": "r²SCAN", "program": "our DFT code", "energy_above_hull_meV_per_atom": 0, "magnetic_order": "none"}, "notes_on_the_results": {"notes": ["Charges from +1 to −1 were calculated, in a supercell of 48 atoms whose images lie 11.1 Å apart. There, at one mean-value k-point, away from Γ, VASP relaxed ten defect structures with PBEsol, and then, with r²SCAN, the best at each charge that the defect held. A relaxation stops, often at its first step in the second functional, once it is predicted to gain under 4 meV more in the first or 8 meV in the second, and that gain is counted. One that runs out of steps may have up to 50 meV left. The size correction (after Kumagai and Oba) uses a static permittivity of 12.3 to 16.2 by axis. Of two sites it is on the one that is lowest at a charge of −1, by 0.00 eV in PBEsol. Its other charges were started only there, and on another site its levels may differ.", "As the Fermi level rises through the gap, the defect's charge goes from +1 to 0, then −1. (+1/0) lies 0.44 eV above the valence-band top and 1.40 eV below the conduction-band bottom. (0/−1) lies 0.80 eV above the valence-band top and 1.04 eV below the conduction-band bottom.", "Counting from the valence-band top, the study from r²SCAN's energies, in HSE06's gap of 1.7 eV, has (+1/0) at 0.29 eV; (0/−1) at 0.68 eV. That puts (+1/0) 1.39 eV and (0/−1) 0.99 eV below HSE06's conduction-band bottom.", "At a charge of −1, it has 3 Si at 2.50 to 2.64 Å and 2 Na at 2.83 to 3.01 Å, where Si had 3 Si at 2.38 to 2.46 Å and 2 Na at 2.86 to 3.10 Å. At a charge of 0, with one unpaired electron and 54% of the atoms' spin on one Si and one Ga, it has 3 Si at 2.49 to 2.89 Å and 1 Na at 2.91 Å, where Si had 3 Si at 2.38 to 2.46 Å and 1 Na at 2.86 Å, and lies 0.3 Å off the site. At a charge of +1, it has 2 Si at 2.45 Å and 1 Na at 3.01 Å, where Si had 3 Si at 2.38 to 2.46 Å and 1 Na at 2.86 Å (of which 1 Si is now 3.20 Å away), and lies 0.6 Å off the site."]}, "run_times": {"this_property": ["Our DFT code, r²SCAN DFPT permittivity and Born charges with their ground state (16 atoms, 48 k-points, further k-points of its own for the field's response): 62 s on 16 vCPUs (AMD EPYC).", "Our DFT code, RPA@r²SCAN dielectric matrix at one q-point with its ground state (16 atoms, 3 k-points, 1,580 empty bands, 150 eV screening cutoff): 26 s on 16 vCPUs (AMD EPYC).", "Our DFT code, DD-RSH-CAM single point (16 atoms, 60 k-points): 91 s on 32 vCPUs (Intel Xeon).", "Our DFT code, DD-RSH-CAM's screened stand-in single point with band energies (16 atoms, 60 k-points, bands at 4 k-points): 3.2 min on 32 vCPUs (Intel Xeon).", "Our DFT code, r²SCAN single point (16 atoms, 24 k-points): 5 s on 4 vCPUs (AMD EPYC).", "Our DFT code, HSE06 single point with band energies (16 atoms, 60 k-points, bands at 4 k-points): 2.6 min on 32 vCPUs (Intel Xeon).", "Our DFT code, r²SCAN single point with band energies (16 atoms, 60 k-points, bands at 4 k-points): 8 s on 4 vCPUs (AMD EPYC 9R45).", "Our DFT code, r²SCAN DFPT Γ-point phonons, permittivity and Born charges with their ground state (16 atoms, 48 k-points, further k-points of its own for the field's response): 78 s on 16 vCPUs (AMD EPYC).", "pydefect, finite-size charge corrections, 17 runs: 2 to 4 s each on 4 vCPUs, summing to 47 s.", "Its runs, timed or not, include those on the perfect crystal, and the semilocal search for the defect's structures."]}}